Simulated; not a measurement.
{"formula": "Sc3HfZn8", "space_group": "P3m1", "property": "orbital make-up of the electronic states", "method": {"name": "r²SCAN, with Löwdin's projections of the states", "program": "our DFT code", "known_error": "In our tests on 61 crystals, our DFT code and VASP agreed within 0.05 eV on a centre and 1 point on a share nine times in ten, but another choice of orbitals often changes a share by 10 to 60% of itself, and typically moves a centre by 0.1 eV, or by 0.3 for an early metal's d and 0.7 for a metal's p."}, "notes": ["Our DFT code projects the states on free atoms' orbitals, made orthogonal by Löwdin's method, and our own script averages over energy, so counts and shares are approximate.", "A shell's centre is the mean energy of the middle 80% of its filled states, over all its element's atoms, and its marks are the means around their 10% and 90% points. Its count includes its share of the bonds, so a formally empty shell has one too.", "In our tests against measurement (in arXiv:1505.05245 and arXiv:2007.11150), r²SCAN put the d states of Zn and Cd 1.6 to 3.2 eV too high.", "Energies are from the Fermi level, and states are counted down to −17 eV. A shell may have gaps between its marks, so its centre is a mean and needn't be a level. Weight in a distant band can pull a mark far out, and the centre too.", "Densities of states are of both spins, and are converged to about 5%, except beside narrow peaks and in dips. Those at the Fermi level are averaged over about 0.1 eV, so beside a steep edge they take in its tail.", "The rest of the states lies in shells that aren't named, such as most elements' outer s, or in no orbital, as between the atoms. Most metals' empty p shells aren't projected on, so their neighbours' counts and shares take in part of that weight.", "The d shell of Sc is wide enough to take in part of the neighbours' states, so its weight in the filled states and at the Fermi level can be too high.", "These states are calculated without spin–orbit coupling, which would split Hf 5d.", "The remaining notes are on the crystal's structure and ground state.", "r²SCAN can give a metal moments that are too large, or that the real one lacks, and can choose the wrong order."], "structure": {"cell": {"a": 5.209, "c": 8.387}, "sites": [["Sc", "1a", 0, 0, 0], ["Sc", "1a", 0, 0, 0.3772], ["Sc", "1b", "1/3", "2/3", 0.5067], ["Hf", "1b", "1/3", "2/3", 0.8757], ["Zn", "1c", "2/3", "1/3", 0.438], ["Zn", "1c", "2/3", "1/3", 0.9381], ["Zn", "3d", 0.4954, 0.5046, 0.1876], ["Zn", "3d", 0.8373, 0.1627, 0.6908]], "relaxed_in": "r²SCAN", "starting_structure": "a calculated one from the Alexandria database"}, "values": {"filled_shells": {"Sc 3d": {"electrons_per_atom": 2.2, "centre_eV": -1.48, "lower_mark_eV": -5.3, "upper_mark_eV": -0.2}, "Hf 5d": {"electrons_per_atom": 3.7, "centre_eV": -1.67, "lower_mark_eV": -5.7, "upper_mark_eV": -0.2}, "Zn 3d": {"electrons_per_atom": 9.9, "centre_eV": -7.43, "lower_mark_eV": -8.0, "upper_mark_eV": -6.9}}, "states_at_the_fermi_level_per_eV_per_atom": 0.59, "mean_states_per_eV_per_atom_in_ranges_from_the_fermi_level": {"−1.5 to 0 eV": 0.57, "−0.3 to 0 eV": 0.66, "0 to 0.3 eV": 0.63, "0 to 1.5 eV": 0.59}, "shares_at_the_fermi_level_percent": {"Sc 3d": 51, "Hf 5d": 19, "Zn 3d": 2, "the rest": 28}, "states_at_the_fermi_level_per_eV_per_atom_of_its_element": {"Sc 3d": 1.23, "Hf 5d": 1.34, "Zn 3d": 0.015}}, "ground_state": {"method": "r²SCAN", "program": "our DFT code", "energy_above_hull_meV_per_atom": 29, "magnetic_order": "ferromagnetic"}, "notes_on_the_results": {"notes": ["Within 1.5 eV of the Fermi level the density of states, per eV and atom and averaged over about 0.1 eV, is highest (0.75) at +0.50 eV. It stays above half of that from −1.83 to +1.43 eV, which reaches beyond those 1.5 eV. Within 1.5 eV of the Fermi level it is lowest (0.32) at the upper end of that range."]}, "run_times": {"this_property": ["Our DFT code, r²SCAN single point with density of states (12 atoms, 320 k-points, 1,800-point k-mesh for the density of states, spin-polarised): 2.3 min on 16 vCPUs (Intel Xeon)."]}}